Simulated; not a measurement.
{"formula": "ZnCoAl4O8", "space_group": "F-43m", "property": "piezoelectric response", "method": {"name": "r²SCAN+U (U = 2.3 eV on Co), from the Berry phases and stresses of strained cells, the Born charges and the vibrations at Γ, at 0 K, with those charges from Berry phases, and with the electronic permittivity in HSE06, in its magnetic order and averaged over that order's domains", "program": "dft", "known_error": "In our tests of r²SCAN on three crystals like wurtzite, d₃₃ was 2 to 20% from the measured one, and a soft crystal's coefficients, or those whose electrons' and atoms' parts largely cancel, can be much further off; none of those tests was on a magnet."}, "notes": ["The coefficients are the independent ones of one structural domain, in Voigt's notation, with x along a and y in the plane of a and b. e is for a held strain, and d for a free crystal. Both change sign in the inverted crystal.", "The remaining notes are on the crystal's structure and ground state.", "In our tests on oxides, the gap in r²SCAN with a U missed measured ones by 0.5 eV on average, and was about as often too wide as too narrow.", "r²SCAN+U can choose the wrong magnetic order, or give one to a crystal that really has none."], "caution": "Some of these results are doubtful; see the notes after them.", "values": {"largest_longitudinal_e_C_per_m2": 0.03, "largest_longitudinal_d_pC_per_N": 0.1, "largest_shear_d_pC_per_N": 0.2, "size_of_hydrostatic_d_pC_per_N": 0.0, "largest_longitudinal_g_mV_m_per_N": 1.3, "largest_thickness_coupling_k2_percent": 0.0, "largest_shear_thickness_coupling_k2_percent": 0.0, "largest_clamped_film_e31f_C_per_m2": 0.02, "largest_harvesting_figure_GPa": 0.01, "e_C_per_m2": {"e14": -0.02}, "d_pC_per_N": {"d14": -0.2}, "elastic_constants_GPa": {"C11": 300, "C12": 169, "C44": 144}}, "structure": {"cell": {"a": 8.093}, "sites": [["Zn", "4a", 0, 0, 0], ["Co", "4c", 0.25, 0.25, 0.25], ["Al", "16e", 0.6249, 0.6249, 0.6249], ["O", "16e", 0.3896, 0.3896, 0.3896], ["O", "16e", 0.8608, 0.8608, 0.8608]], "relaxed_in": "r²SCAN+U (U = 2.3 eV on Co)", "starting_structure": "a calculated one, made by putting other elements into a structure from the Materials Project or the Crystallography Open Database and relaxing it with the learned potential PET-OMat"}, "ground_state": {"method": "r²SCAN+U", "program": "dft", "energy_above_hull_meV_per_atom": 1, "magnetic_order": "antiferromagnetic"}, "notes_on_the_results": {"notes": ["Those differ slightly, which adds to the error of any difference between the runs, and can by itself fail a check.", "Perturbation theory here doesn't take r²SCAN with spin, so the electronic permittivity, on which k² and g rest in part, is HSE06's. The field's k-mesh was a little too coarse. So HSE06's response is corrected by half of the change that PBEsol+U shows from that mesh to a converged one, since HSE06's electronic permittivity changed by about that share in our tests. Uncorrected, the mean electronic permittivity is 3.19. In our tests HSE06's electronic permittivity was 5% below the measured one in MnO, and 7 to 25% below PBEsol+U's in four oxides.", "The longitudinal e is largest in size along [111], at −0.03 C/m². Of that, −0.04 comes from the electrons with the atoms held, and +0.01 from the atoms' shifts.", "A plate's most nearly longitudinal thickness vibration has a coupling k² of under 0.1%, however the plate is cut. A shear thickness vibration's k² is under 0.1% in any cut.", "In a film that its substrate holds in the plane, the transverse coefficient e₃₁,f, which is the charge on its faces for a stretch in the plane, is up to 0.02 C/m² in size, with the film's normal along [001]. The harvesting figure e₃₁,f²/ε is under 0.1 GPa.", "In size, the largest longitudinal d is 0.1 pC/N, along [111]. The largest voltage coefficient g of a plate with electrodes on its faces, which is d over the free crystal's permittivity, both along its normal, is 1.3 mV m/N, along [111]. The largest shear coefficient of any cut is 0.2 pC/N in size, with the field along [001], and the shear in the plane normal to the field. The crystal isn't polar, so an equal pressure on all sides gives no polarisation.", "No total e here reaches 0.1 C/m², and two programs' values can differ by 0.02 C/m², so e and the figures that follow from it are rough.", "For comparison, the crystal was relaxed again and calculated wholly in PBEsol, with a U of 3.32 eV on Co. Its volume there is 0.3% larger. Its gap on the k-mesh is then 3.52 eV. That gives a largest longitudinal e of 0.05 C/m² and d of 0.2 pC/N. That relaxation, and any run in PBEsol with phonons or Berry phases, count in this record's times, but not in its values."]}, "run_times": {"this_property": ["r²SCAN+U finite-difference Γ-point phonons with their ground state (28 atoms, 36 k-points, spin-polarised): 5.5 min on 16 vCPUs (AMD EPYC).", "r²SCAN+U single point with Berry-phase polarisation, 4 runs (28 atoms, spin-polarised): from 23 s to 41 s (both of those: 48 k-points) on 4 vCPUs (AMD EPYC), summing to 2.0 min.", "r²SCAN+U single point with Berry-phase polarisation, 18 runs (28 atoms, spin-polarised): from 12 s (48 k-points) to 34 s (75 k-points) on 16 vCPUs (AMD EPYC), summing to 5.4 min.", "HSE06 single point (28 atoms, 8 k-points, spin-polarised): 72 s on 16 vCPUs (AMD EPYC).", "HSE06 DFPT permittivity and Born charges with their ground state (28 atoms, 8 k-points, spin-polarised): 11 min on 16 vCPUs (AMD EPYC).", "PBEsol+U single point, 3 runs (28 atoms, spin-polarised): from 19 s (36 k-points) to 54 s (150 k-points) on 4 vCPUs (Intel Xeon), summing to 95 s.", "PBEsol+U search for the lowest filling of the orbitals (28 atoms, 8 k-points, spin-polarised, light settings): 24 s on 4 vCPUs (AMD EPYC 7R43).", "PBEsol+U single point (28 atoms, 150 k-points, spin-polarised): 24 s on 4 vCPUs (AMD EPYC).", "PBEsol+U single point with band energies, 3 runs (28 atoms, 150 k-points, spin-polarised): from 16 s (bands at 12 k-points) to 44 s (bands at 66 k-points) on 16 vCPUs (AMD EPYC), summing to 77 s.", "PBEsol+U DFPT permittivity and Born charges with their ground state (28 atoms, 8 k-points, spin-polarised): 90 s on 4 vCPUs (AMD EPYC).", "PBEsol+U DFPT permittivity and Born charges with their ground state (28 atoms, 36 k-points, further k-points of its own for the field's response, spin-polarised): 23 s on 16 vCPUs (AMD EPYC).", "PBEsol+U relaxation (28 atoms, 36 k-points, spin-polarised, 5 steps): 25 s on 4 vCPUs (AMD EPYC).", "PBEsol+U single point with band energies, 3 runs (28 atoms, 150 k-points, spin-polarised): from 53 s (bands at 12 k-points) to 2.1 min (bands at 66 k-points) on 4 vCPUs, summing to 4.5 min.", "PBEsol+U DFPT Γ-point phonons, permittivity and Born charges with their ground state (28 atoms, 36 k-points, further k-points of its own for the field's response, spin-polarised): 98 s on 16 vCPUs (AMD EPYC).", "PBEsol+U single point with Berry-phase polarisation, 3 runs (28 atoms, 75 k-points, spin-polarised): 16 to 37 s each on 4 vCPUs (AMD EPYC), summing to 89 s.", "PBEsol+U single point with Berry-phase polarisation, 2 runs (28 atoms, 75 k-points, spin-polarised): 15 to 17 s each on 16 vCPUs (AMD EPYC).", "Together these used 8.0 vCPU-hours."]}}